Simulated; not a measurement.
{"formula": "HoMnO3", "space_group": "P6_3cm", "property": "the elastic constants, and the bulk, shear and Young's moduli", "method": {"name": "small strains, starting from the crystal as relaxed in BEEF-vdW", "program": "VASP 6.6.1", "run_in": "BEEF-vdW", "as_run": ["VASP strained the relaxed crystal, in BEEF-vdW."], "in_general": "The cell is strained slightly along each independent direction, its atoms are relaxed, and the elastic constants are read from the stresses, in the ground state's own method and magnetic order. The moduli are Hill's means for a dense polycrystal at 0 K. They say how a perfect crystal gives at first, and nothing of when it yields or breaks. Our DFT code, VASP or ABINIT gives the forces and stresses, and our own scripts fit the constants to them. Outside our DFT code they also relax the atoms, and they correct VASP's stress for its cutoff.", "caveats": ["Our PAW files hold the 4f electrons of Ho in the core, as those of a trivalent ion, so its 4f moments and levels are left out unless a method treats that shell by name."]}, "notes": ["VASP strained the relaxed crystal, in BEEF-vdW."], "values": {"bulk_modulus_in_GPa": 148, "shear_modulus_in_GPa": 70, "Young's_modulus_in_GPa": 182}, "structure": {"cell": {"a": 6.169, "c": 11.526}, "sites": [["Ho", "2a", 0, 0, 0], ["Ho", "4b", "1/3", "2/3", 0.0457], ["Mn", "6c", 0.3338, 0, 0.2762], ["O", "2a", 0, 0, 0.2999], ["O", "4b", "1/3", "2/3", 0.256], ["O", "6c", 0.3061, 0, 0.1125], ["O", "6c", 0.3601, 0, 0.4393]], "relaxed_in": "BEEF-vdW", "starting_structure": "a measured one from the Crystallography Open Database"}, "notes_on_the_results": {"notes": ["Elastic constants in GPa (atoms relaxed under strains of about 1%, x along a and y in the plane of a and b, averaged over magnetic domains): C₁₁ = 205, C₁₂ = 96.0, C₁₃ = 115, C₃₃ = 298, C₄₄ = 90.3.", "A polycrystal, by Hill's mean: bulk modulus 148 GPa, shear modulus 70.5 GPa, Young's modulus 182 GPa, Poisson's ratio 0.29."], "on_the_method": {"caveats": ["Its ground state is ferrimagnetic by opposed spins, unequal in size or number, on sites that are all alike in the starting structure."]}}, "run_times": {"this_calculation": ["The learned potential PET-OMat, finite-difference Hessian to precondition DFT's relaxation, 7 runs (30 atoms): 14 to 19 s each on 4 vCPUs (AMD EPYC), summing to 2.0 min.", "VASP, BEEF-vdW relaxation in a fixed cell for the elastic constants, 7 runs (30 atoms, 144 k-points, spin-polarised): from 40 min (2 steps) to 1.9 h (9 steps) on 32 vCPUs, summing to 9.4 h.", "VASP, BEEF-vdW single point for the elastic constants (30 atoms, 144 k-points, spin-polarised): 18 min on 32 vCPUs (AMD EPYC).", "Together these used 311 vCPU-hours."]}}